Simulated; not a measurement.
{"material": "amorphous SiO₂/largely crystalline HfO₂ with an oxide layer of 75% Ba and 25% Lu", "family": "dipole layers between amorphous silica and largely crystalline hafnia", "design": {"dopant": "Ba", "codopant": "Lu", "share": 25}, "added_cations_1e14_per_cm2": {"Ba": 5.44, "Lu": 1.81}, "method": "Learned potentials made this structure. NEP89 quenched the two films, and PET-MAD relaxed them, and then, with every mass set to 25 u, melted the middle of the stack at 5000 K, held it at 3200 K for 4.5 ps, cooled it to 1400 K in 9 ps and then to 100 K, and relaxed it. r²SCAN at 500 eV (PAW, Γ point, dipole correction) then relaxed it for up to 12 steps, towards 0.12 eV/Å. Atoms tagged 0 stayed where the potentials put them, and those tagged 2 moved as one body. The undoped stacks' and crystalline oxides' values were calculated beforehand in the DFT code, with the same PAW files. A threshold shift is the vacuum step of a blank, which is the same stack with a layer of HfO₂, less this stack's.", "check_against_measurements": "This method missed its check: for six elements, differences between mean shifts were 0.32 V off, where 0.25 was allowed and predicting no change gives 0.44. That supports a large change's direction, and not its size. The other quantities are unchecked. No measured shift was compared for Ba. No measured shift was compared for Lu.", "limits": "There is no silicon channel, gate metal or fixed charge, and the layer was put at the interface by hand. The potentials have no explicit long-range electrostatics. PET-MAD's energies favour large dipoles more than r²SCAN's do, so it probably exaggerates differences between layers. The slab's free faces can set its gap. The melt's height is fixed by an assumed volume for each oxide, which the added thickness mostly repeats.", "note": "This is one small glass. Its step scatters from glass to glass by 0.6 to 1.2 V, depending on the layer, so only the mean of many is a prediction. A state's shares are as the DFT code divides it among the atoms, and another division would give other shares.", "zero_of_the_shifts": "The blank only adds HfO₂ to HfO₂, which should shift nothing, yet its vacuum step lies 0.26 ± 0.05 V from that of the stack with no layer, for an unknown cause. So the zero of these shifts is unsure by about that much, and those from the blank were mostly more negative than the measured ones.", "threshold_shift_of_all_cells_V": {"mean": -1.091, "standard_error": 0.083, "cells": 128, "mean_from_the_stack_with_no_layer": -0.827}, "r2SCAN": {"vacuum_step_hafnia_less_silica_eV": -1.87, "slab_gap_eV": 3.437, "highest_filled_state_shares": {"O": 0.95, "Si": 0.04, "Hf": 0.0, "Lu": 0.0, "Ba": 0.01}, "lowest_empty_state_shares": {"O": 0.4, "Si": 0.0, "Hf": 0.6, "Lu": 0.0, "Ba": 0.0}, "threshold_shift_V": 0.725, "largest_force_left_eV_per_angstrom": 0.162, "dopants": {"Ba": {"effective_coordination_number": 6.07, "oxygen_bond_angstrom": 2.728, "share_of_its_oxygens_on_Si": 0.63, "share_of_its_oxygens_on_Hf": 0.5}, "Lu": {"effective_coordination_number": 6.3, "oxygen_bond_angstrom": 2.278, "share_of_its_oxygens_on_Si": 0.29, "share_of_its_oxygens_on_Hf": 0.71}}, "Si_O_Si_bridges": 42, "oxygens_on_one_Si": 12, "O_O_bonds": 0}, "structure_from_the_learned_potentials": {"cell_angstrom": [10.5, 10.5, 29.0], "elements": "O O O O O O O O O Si O O Si Si O Si Si Si O O O O O O O Si O O O O O Si O O O O O O O O O O Si Si Si O Si O O O Si O O O Si Si O O Si Si Si O Si O Si Si O O Si O Si Si O Hf O O Hf Hf Hf O O Hf Hf O O O O Hf O O O O Hf Hf Hf Hf Hf O O O O Hf Hf O O O Hf O Hf O O O Hf Hf O O Hf O O Hf O Hf O O O Hf Hf O O O O O O Hf O O O O O O O O O O O O O Lu O O O Ba Ba Ba Lu O O Ba O Ba Ba", "tags": "01101110110101000101001000100111001000011100110111111101000100000100111121112212122111121122111111222112222212221121222222121221111122122212111111111111111111111", "positions_angstrom": [[2.528, 2.356, 7.55], [2.685, 8.392, 10.576], [9.68, 10.458, 10.613], [9.384, 2.866, 5.277], [5.361, 3.856, 14.711], [3.619, 5.098, 13.213], [3.744, 0.313, 11.252], [5.701, 1.542, 7.935], [3.907, 2.45, 9.943], [2.378, 8.819, 9.005], [9.777, 0.232, 5.546], [2.162, 2.443, 12.013], [1.121, 2.605, 8.324], [10.106, 0.163, 12.19], [4.651, 5.591, 5.007], [5.046, 5.304, 8.161], [5.757, 1.38, 6.322], [10.27, 9.502, 9.415], [10.267, 6.33, 7.362], [9.03, 10.107, 13.219], [6.161, 8.542, 7.664], [0.676, 4.146, 8.167], [3.701, 8.961, 12.964], [8.3, 8.687, 5.995], [2.06, 7.514, 8.148], [2.782, 2.344, 5.931], [6.054, 4.295, 12.22], [6.246, 7.569, 5.221], [6.214, 5.723, 7.129], [10.435, 8.052, 10.022], [1.314, 10.011, 8.974], [9.244, 4.881, 11.126], [2.756, 3.814, 5.243], [6.211, 10.37, 5.848], [6.355, 2.049, 10.52], [10.495, 1.789, 7.482], [9.468, 9.701, 8.001], [2.093, 6.323, 5.838], [4.251, 1.66, 5.709], [3.849, 9.241, 8.448], [0.926, 2.204, 9.861], [5.251, 8.781, 10.517], [6.706, 8.83, 6.167], [8.045, 3.649, 5.863], [3.56, 1.904, 11.434], [4.49, 2.412, 12.658], [3.29, 5.213, 5.826], [4.384, 8.911, 16.299], [10.215, 1.816, 12.288], [4.833, 6.687, 9.024], [4.729, 3.966, 13.22], [5.62, 4.051, 8.978], [7.308, 2.073, 13.023], [0.271, 4.273, 11.445], [1.117, 7.121, 6.876], [6.972, 2.973, 11.767], [1.428, 1.684, 5.282], [7.371, 4.934, 5.035], [9.78, 4.975, 8.128], [0.713, 2.714, 11.379], [6.162, 5.963, 5.524], [6.855, 2.518, 5.886], [9.676, 9.382, 6.43], [8.59, 4.231, 7.303], [10.389, 1.69, 5.85], [5.105, 8.294, 8.882], [3.717, 4.89, 7.356], [0.492, 8.458, 6.185], [5.919, 9.113, 15.65], [9.269, 5.391, 9.592], [5.398, 2.472, 9.262], [3.841, 9.2, 11.389], [3.558, 8.967, 23.993], [3.532, 4.057, 18.577], [0.107, 0.491, 20.282], [5.387, 0.236, 18.214], [1.809, 2.566, 23.563], [1.809, 7.815, 23.56], [0.063, 4.174, 18.06], [7.061, 6.526, 23.929], [8.564, 10.454, 18.302], [3.558, 5.151, 22.462], [5.309, 7.814, 23.561], [6.163, 0.191, 15.259], [2.163, 0.431, 17.952], [6.106, 8.056, 14.436], [7.074, 5.23, 20.304], [0.062, 10.401, 22.462], [3.554, 2.652, 20.09], [7.216, 3.083, 16.589], [0.057, 3.717, 23.986], [5.308, 9.281, 22.173], [1.942, 1.29, 19.874], [5.283, 1.496, 19.832], [5.483, 6.492, 19.828], [2.208, 10.009, 14.278], [7.123, 3.856, 18.368], [8.76, 5.335, 18.064], [0.06, 6.527, 23.929], [3.56, 1.277, 23.935], [1.81, 4.03, 22.171], [6.888, 9.345, 18.645], [1.844, 1.9, 16.493], [8.811, 9.285, 22.169], [1.811, 1.304, 21.981], [8.812, 6.556, 21.975], [8.809, 2.564, 23.556], [0.06, 8.968, 23.987], [8.721, 1.24, 19.814], [7.056, 3.715, 23.982], [5.306, 1.302, 21.975], [7.06, 1.275, 23.926], [8.895, 6.421, 19.827], [3.658, 9.447, 18.124], [5.309, 6.553, 21.978], [3.282, 1.025, 15.296], [5.307, 2.565, 23.556], [8.808, 4.034, 22.168], [8.814, 1.305, 21.973], [0.058, 5.15, 22.461], [1.812, 6.552, 21.978], [7.059, 10.399, 22.46], [10.252, 7.704, 19.331], [3.559, 3.718, 23.989], [3.54, 0.03, 20.223], [7.058, 5.15, 22.461], [3.559, 10.4, 22.466], [5.341, 5.298, 18.21], [6.967, 0.062, 20.373], [7.014, 8.653, 16.789], [3.623, 5.544, 20.217], [4.956, 8.275, 19.121], [1.812, 9.279, 22.169], [8.81, 7.817, 23.557], [7.312, 7.685, 19.664], [3.559, 6.525, 23.933], [0.059, 1.276, 23.933], [5.306, 4.032, 22.166], [2.273, 8.113, 18.26], [7.06, 8.966, 23.986], [1.51, 2.799, 18.612], [5.221, 2.812, 18.231], [0.04, 5.184, 20.253], [1.839, 5.303, 18.08], [0.757, 0.519, 15.416], [9.186, 2.849, 18.743], [8.949, 5.959, 12.26], [1.653, 6.715, 19.723], [1.662, 8.311, 14.996], [0.293, 3.273, 16.302], [8.284, 3.603, 11.089], [3.42, 6.436, 15.436], [7.275, 5.814, 14.216], [6.638, 10.128, 12.603], [5.214, 2.173, 16.025], [1.075, 10.045, 12.588], [3.297, 3.34, 16.663], [8.813, 1.635, 15.072], [7.033, 2.519, 19.921], [0.824, 7.236, 12.139], [0.052, 8.984, 17.137]]}, "structure_after_r2SCAN": {"cell_angstrom": [10.5, 10.5, 29.0], "elements": "O O O O O O O O O Si O O Si Si O Si Si Si O O O O O O O Si O O O O O Si O O O O O O O O O O Si Si Si O Si O O O Si O O O Si Si O O Si Si Si O Si O Si Si O O Si O Si Si O Hf O O Hf Hf Hf O O Hf Hf O O O O Hf O O O O Hf Hf Hf Hf Hf O O O O Hf Hf O O O Hf O Hf O O O Hf Hf O O Hf O O Hf O Hf O O O Hf Hf O O O O O O Hf O O O O O O O O O O O O O Lu O O O Ba Ba Ba Lu O O Ba O Ba Ba", "tags": "01101110110101000101001000100111001000011100110111111101000100000100111121112212122111121122111111222112222212221121222222121221111122122212111111111111111111111", "positions_angstrom": [[2.528, 2.356, 7.55], [2.836, 8.538, 10.441], [9.748, 10.413, 10.569], [9.384, 2.866, 5.277], [5.528, 4.39, 14.326], [3.649, 5.251, 12.646], [4.108, 0.263, 11.594], [5.701, 1.542, 7.935], [4.046, 2.268, 10.007], [2.416, 8.877, 8.898], [9.777, 0.232, 5.546], [2.326, 2.295, 12.034], [1.121, 2.605, 8.324], [10.386, 0.013, 12.09], [4.651, 5.591, 5.007], [5.046, 5.304, 8.161], [5.757, 1.38, 6.322], [10.342, 9.461, 9.364], [10.267, 6.33, 7.362], [9.376, 9.933, 13.164], [6.161, 8.542, 7.664], [0.676, 4.146, 8.167], [3.903, 8.536, 12.759], [8.3, 8.687, 5.995], [2.06, 7.514, 8.148], [2.782, 2.344, 5.931], [6.227, 4.399, 11.837], [6.246, 7.569, 5.221], [6.214, 5.723, 7.129], [10.583, 8.034, 9.979], [1.337, 10.046, 8.854], [9.467, 4.795, 11.167], [2.756, 3.814, 5.243], [6.211, 10.37, 5.848], [6.564, 2.071, 10.44], [10.495, 1.789, 7.482], [9.468, 9.701, 8.001], [2.093, 6.323, 5.838], [4.251, 1.66, 5.709], [3.871, 9.246, 8.279], [1.042, 2.139, 9.846], [5.383, 8.826, 10.348], [6.706, 8.83, 6.167], [8.045, 3.649, 5.863], [3.777, 1.85, 11.55], [4.652, 2.641, 12.668], [3.29, 5.213, 5.826], [4.852, 8.636, 15.72], [10.423, 1.668, 12.28], [4.792, 6.685, 9.007], [4.898, 4.31, 12.832], [5.588, 4.041, 8.98], [7.189, 2.13, 13.064], [0.508, 4.174, 11.403], [1.117, 7.121, 6.876], [7.103, 3.001, 11.717], [1.428, 1.684, 5.282], [7.371, 4.934, 5.035], [9.78, 4.975, 8.128], [0.897, 2.602, 11.379], [6.162, 5.963, 5.524], [6.855, 2.518, 5.886], [9.676, 9.382, 6.43], [8.59, 4.231, 7.303], [10.389, 1.69, 5.85], [5.084, 8.279, 8.799], [3.717, 4.89, 7.356], [0.492, 8.458, 6.185], [6.357, 8.938, 15.045], [9.316, 5.299, 9.632], [5.485, 2.455, 9.266], [4.06, 9.147, 11.309], [4.182, 8.408, 23.395], [4.194, 3.586, 18.009], [0.705, 0.0, 19.64], [5.985, -0.251, 17.713], [2.432, 2.007, 22.965], [2.433, 7.256, 22.962], [0.655, 3.749, 17.516], [7.684, 5.967, 23.331], [9.078, 10.05, 17.634], [4.182, 4.592, 21.864], [5.933, 7.255, 22.963], [6.611, 0.032, 14.821], [2.822, 0.02, 17.396], [6.581, 8.074, 13.709], [7.69, 4.728, 19.702], [0.686, 9.843, 21.864], [4.156, 2.156, 19.514], [7.599, 3.045, 15.885], [0.68, 3.158, 23.388], [5.931, 8.723, 21.575], [2.552, 0.823, 19.288], [5.91, 1.031, 19.26], [6.101, 6.032, 19.25], [2.54, 9.676, 13.917], [7.685, 3.425, 17.798], [9.386, 4.922, 17.482], [0.683, 5.968, 23.331], [4.184, 0.718, 23.337], [2.433, 3.472, 21.573], [7.45, 8.87, 18.027], [2.424, 1.561, 15.966], [9.435, 8.726, 21.571], [2.435, 0.745, 21.383], [9.436, 5.997, 21.377], [9.432, 2.005, 22.958], [0.684, 8.41, 23.389], [9.318, 0.766, 19.19], [7.68, 3.156, 23.384], [5.929, 0.744, 21.377], [7.684, 0.716, 23.328], [9.515, 5.948, 19.259], [4.246, 9.032, 17.616], [5.932, 5.994, 21.379], [3.706, 0.73, 14.637], [5.931, 2.006, 22.958], [9.432, 3.475, 21.57], [9.438, 0.747, 21.375], [0.682, 4.591, 21.863], [2.435, 5.994, 21.379], [7.683, 9.84, 21.862], [10.897, 7.243, 18.906], [4.183, 3.159, 23.39], [4.136, -0.476, 19.663], [7.682, 4.592, 21.862], [4.183, 9.841, 21.868], [5.94, 4.88, 17.634], [7.63, -0.462, 19.781], [7.435, 8.254, 16.128], [4.25, 5.037, 19.648], [5.567, 7.794, 18.542], [2.436, 8.72, 21.571], [9.434, 7.258, 22.959], [7.936, 7.179, 18.985], [4.182, 5.967, 23.334], [0.683, 0.717, 23.334], [5.93, 3.473, 21.568], [2.905, 7.631, 17.692], [7.683, 8.408, 23.388], [2.066, 2.35, 18.065], [5.866, 2.377, 17.718], [0.641, 4.649, 19.657], [2.447, 4.858, 17.51], [1.196, 0.173, 15.148], [9.702, 2.34, 17.97], [9.304, 5.892, 12.294], [2.287, 6.224, 19.155], [1.905, 7.958, 14.601], [0.943, 2.985, 15.73], [8.569, 3.467, 11.269], [3.663, 6.157, 15.243], [7.721, 5.861, 14.284], [7.156, 10.017, 12.076], [5.748, 2.15, 14.921], [1.375, 9.91, 12.29], [3.941, 2.95, 16.101], [9.278, 1.316, 14.955], [7.672, 2.03, 19.367], [1.37, 6.882, 11.928], [0.614, 8.632, 16.74]]}, "run_times": ["melt and quench of 2 cells with the learned potential PET-MAD, 64 runs (161 atoms): 1,954 to 5,116 s each on 4 vCPUs (AMD EPYC, Intel Xeon).", "r²SCAN relaxation, 128 runs (161 atoms): 110 to 1,022 s each on 16 vCPUs (AMD EPYC, Intel Xeon).", "HSE06 single point, 4 runs (161 atoms): 421 to 685 s each on 16 vCPUs (AMD EPYC, Intel Xeon)."]}